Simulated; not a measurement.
{"formula": "Ag2HgGeTe3S", "space_group": "Cm", "property": "surface energy and band edges", "of": {"face": "(0 0 1)", "terminations": ["half a plane of Ag, with 2 Te at 1.69 Å beneath it as cut", "half a plane of Ag, with Te at 1.12 Å beneath it as cut"]}, "method": {"name": "r²SCAN+rVV10 on a slab", "program": "dft"}, "notes": ["The cut leaves half of one plane on each side, and a face that ends in a whole plane can have very different values.", "The cut breaks 7.8 Ag–Te (2.73 to 2.84 Å) and 2.6 Ag–S (2.48 Å) bonds per nm², for the two new faces together.", "The slab's two sides differ, so its energy and stress are their means, and any pair of numbers is in the order of the terminations.", "The slab is bare and stoichiometric. A learned potential (PET-OMat) chose its cut.", "The values leave out spin–orbit coupling.", "The remaining notes are on the crystal's structure and ground state.", "r²SCAN+rVV10 puts Cu's and Ag's filled d levels too high, so such a compound's gap is typically 0.6 to 1.1 eV too narrow, and can close."], "caution": "Some of these results are doubtful; see the notes after them.", "values": {"mean_surface_energy_J_per_m2": null, "ionisation_energy_eV": null, "electron_affinity_eV": null}, "structure": {"cell": {"a": 8.753, "b": 8.765, "c": 7.413, "beta": 125.43}, "sites": [["Ag", "4b", 0, 0.217, 0], ["Hg", "2a", 0.4256, 0, 0.5103], ["Ge", "2a", 0.9636, 0, 0.5453], ["Te", "2a", 0.3332, 0, 0.8138], ["Te", "4b", 0.3771, 0.2689, 0.2792], ["S", "2a", 0.8436, 0, 0.7389]], "relaxed_in": "r²SCAN+rVV10", "starting_structure": "a calculated one from the Open Quantum Materials Database", "slab": {"atoms": 32, "thickness_A": 24.2, "surface_cell": {"a": 6.19, "b": 6.19, "gamma": 89.9}}}, "ground_state": {"method": "r²SCAN+rVV10", "program": "dft", "energy_above_hull_meV_per_atom": 37, "magnetic_order": "none"}, "notes_on_the_results": {"notes": ["As cut, the slab seems to have an electric field inside, from a polar cut or from charge that passes between its sides, and it wasn't relaxed. Another termination of this face needn't have one. Such a field tilts a slab's levels, and makes its energy depend on its thickness. So its figures are unreliable, and none is given as a value."], "on_the_method": {"known_error": "None applies, since it gives no value."}}, "run_times": {"this_property": ["The learned potential PET-OMat, first guess at the structure, which DFT may not use (8 atoms): 13 s on 4 vCPUs (Intel Xeon).", "The learned potential PET-OMat, screening and relaxations of candidate slabs, 4 runs (at most 128 atoms): from 46 s (1 face) to 5.1 min (13 faces) on 16 vCPUs, summing to 8.1 min.", "r²SCAN+rVV10 single point, 29 runs: from 23 s (24 atoms, 9 k-points, cell with vacuum) to 5.9 min (64 atoms, 40 k-points, cell with vacuum) on 16 vCPUs (AMD EPYC), summing to 54 min.", "r²SCAN+rVV10 single point, 3 runs (8 atoms): from 22 s (128 k-points) to 28 s (140 k-points) on 4 vCPUs (AMD EPYC), summing to 76 s.", "r²SCAN+rVV10 relaxation in a fixed cell, 10 runs (cell with vacuum): from 50 s (24 atoms, 9 k-points, 7 steps) to 7.3 min (64 atoms, 18 k-points, 9 steps) on 16 vCPUs (AMD EPYC), summing to 28 min.", "r²SCAN+rVV10 single point with band energies, 4 runs (cell with vacuum): from 68 s (32 atoms, 20 k-points, bands at 20 k-points) to 6.9 min (64 atoms, 36 k-points, bands at 17 k-points) on 16 vCPUs (AMD EPYC), summing to 14 min.", "r²SCAN+rVV10 single point with band energies (8 atoms, 75 k-points, bands at 1 k-point): 18 s on 4 vCPUs (AMD EPYC).", "HSE06 single point with band energies (8 atoms, 75 k-points, bands at 3 k-points): 40 s on 16 vCPUs (AMD EPYC).", "HSE06 single point, 3 runs: from 1.7 min (8 atoms, 75 k-points) to 15 min (24 atoms, 9 k-points, cell with vacuum) on 16 vCPUs (AMD EPYC), summing to 28 min.", "HSE06 single point, 2 runs (48 atoms, cell with vacuum): 48 min (6 k-points) and 71 min (8 k-points) on 32 vCPUs (AMD EPYC).", "Together these used 98 vCPU-hours.", "These runs were for 6 cuts of its faces together."]}}